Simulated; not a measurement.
{"formula": "As2Te2Se", "space_group": "R-3m", "property": "infrared spectrum", "method": {"name": "r²SCAN+rVV10, from the harmonic vibrations at Γ and the Born charges, with the response to a field in r²SCAN", "program": "dft", "known_error": "In our tests of r²SCAN on 200 measured infrared and Raman lines of 41 crystals, half of the frequencies were within 1.6% and nine in ten within 7%, soft ones worst, but no intensity was compared with a measurement."}, "notes": ["By symmetry, the optical modes are 2A1g + 2Eg, seen in Raman spectra alone; and 2A2u + 2Eu, seen in infrared spectra alone.", "The lines are at their harmonic, transverse frequencies. Stability away from Γ wasn't calculated. Intensities are areas, averaged over directions and for a mole of the formula as it's written. A relative one has the largest as 100, and is null where symmetry forbids the line. Brackets give the direction of the field that is absorbed. Only the main shares of the kinetic energy are given. A line with no motion named may still stretch bonds.", "The values leave out spin–orbit coupling.", "The remaining notes are on the crystal's structure and ground state.", "Without spin–orbit coupling, a narrow gap in r²SCAN+rVV10 of a compound of Sb, Te, Hg or Tl can be too wide as well as too narrow.", "With spin–orbit coupling a gap in r²SCAN+rVV10 is usually too narrow, so it needn't be nearer the real one than the gap without."], "structure": {"cell": {"a": 3.954, "c": 29.546}, "sites": [["As", "6c", 0, 0, 0.3898], ["Te", "6c", 0, 0, 0.2221], ["Se", "3a", 0, 0, 0]], "relaxed_in": "r²SCAN+rVV10", "starting_structure": "a calculated one, made by putting other elements into a structure from the Materials Project or the Crystallography Open Database and relaxing it with the learned potential PET-OMat"}, "values": {"infrared_active_lines": 4, "strongest_line_cm-1": 63, "its_intensity_km_per_mol": 5703, "total_intensity_km_per_mol": 6020, "highest_polar_longitudinal_frequency_cm-1": 209, "lines": [{"frequency_cm-1": 51, "symmetry": "Eg", "relative_intensity": null, "raman_active": true, "kinetic_energy": "Te 54%, As 46%"}, {"frequency_cm-1": 63, "symmetry": "Eu (⊥ c)", "relative_intensity": 100, "raman_active": false, "kinetic_energy": "As 64%, Se 24%", "motion": "stretches As–Te"}, {"frequency_cm-1": 81, "symmetry": "A1g", "relative_intensity": null, "raman_active": true, "kinetic_energy": "Te 74%, As 26%"}, {"frequency_cm-1": 133, "symmetry": "Eu (⊥ c)", "relative_intensity": 0, "raman_active": false, "kinetic_energy": "Se 60%, Te 36%"}, {"frequency_cm-1": 141, "symmetry": "Eg", "relative_intensity": null, "raman_active": true, "kinetic_energy": "As 54%, Te 46%", "motion": "stretches As–Te"}, {"frequency_cm-1": 146, "symmetry": "A2u (∥ c)", "relative_intensity": 2, "raman_active": false, "kinetic_energy": "Se 78%, Te 22%"}, {"frequency_cm-1": 198, "symmetry": "A2u (∥ c)", "relative_intensity": 4, "raman_active": false, "kinetic_energy": "As 69%, Te 25%", "motion": "stretches As–Te"}, {"frequency_cm-1": 224, "symmetry": "A1g", "relative_intensity": null, "raman_active": true, "kinetic_energy": "As 74%, Te 26%", "motion": "stretches As–Te"}]}, "ground_state": {"method": "r²SCAN+rVV10", "program": "dft", "energy_above_hull_meV_per_atom": 1, "magnetic_order": "none"}, "notes_on_the_results": {"notes": ["The Born charges, as means over directions and each element's atoms, are 6.36 for As, −3.17 for Te and −6.37 for Se."]}, "run_times": {"this_property": ["r²SCAN+rVV10 finite-difference Γ-point phonons with their ground state, 2 runs (5 atoms): 91 s (392 k-points) and 2.1 min (1,250 k-points) on 16 vCPUs.", "r²SCAN DFPT permittivity and Born charges with their ground state (5 atoms, 392 k-points, 2,592-point k-mesh for the field's response in a reduced basis): 9.1 min on 16 vCPUs (AMD EPYC).", "Together these used 3.4 vCPU-hours."]}}